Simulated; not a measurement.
{"series": "On surfaces of HfF₄, Hhfac hands one hfac to a metal atom, and leaves with one of the surface's halogen atoms", "what_changes": "the face or the site", "about": "These values are gathered from the members' own records, and the series may have further members that aren't given here. A pair of members is compared in the methods that have both. The methods disagree on it if two put it in opposite orders, each by more than any stated margin, and it's otherwise too close to tell if one is within that margin. Signs are counted likewise. A percentage is null where the mean size is within the margin. Agreement between methods doesn't show that they're right.", "quantities": [{"quantity": "the barrier from the lowest earlier minimum on the surface to the saddle, in eV", "methods_and_checks": ["A model of a step in thermal atomic layer etching. Materials and reagents are varied systematically, so this pair needn't be a known or workable etch. A star marks what is bound to the surface. Each gas is the one written molecule, though some would condense or form dimers, as those of Al and Ga do strongly. Plane-wave PAW DFT on slabs in the DFT code, with no zero-point terms. A learned potential proposed the structures, r²SCAN+rVV10 converged them, and any other method is a single point on those. This sort missed our check against the temperatures at which chlorosilanes begin to exchange Cl for F on fluoride powders, which tests only an order. Over 14 cases, the path's highest point over the free reagent in r²SCAN+rVV10 put 16 of 22 like pairs (73%) in the measured order, where the mark was 75% and chance gives 50%. No other reagent or sort of surface was tested. Si(CH₃)₄, which doesn't react, lay above SiCl₄ on 5 of the 5 fluorides that have both values, where the mark was 5 of 6. No single step's measured barrier was found. RPBE has no dispersion term, so can put a state that dispersion binds, as it does a large adsorbed molecule, far too high. The methods' agreement is therefore also counted without it. A search with twice the effort and another seed led DFT to a highest saddle or a product over 0.1 eV lower in 8 of 28 repeated cases (by up to 1.19 eV), and to another sort of outcome in 3. On bare oxides alone, it found a lower one in 4 of 7. "], "members": [{"member": "HfF₄(-111)", "note": "F* + Hhfac → hfac* + HF. hfac is hexafluoroacetylacetonate. H goes to a terminal F of the same Hf atom.", "r²SCAN+rVV10": 0.74, "HSE06-D3(BJ)": 0.73, "rev-vdW-DF2": 0.66, "RPBE": 0.35, "ωB97M-V": 0.79}, {"member": "HfF₄(100)", "note": "F* + Hhfac → hfac* + HF. hfac is hexafluoroacetylacetonate. H goes to a terminal F of the same Hf atom. In r²SCAN+rVV10 this path's own products lie 0.2 eV above the saddle.", "r²SCAN+rVV10": 0.6, "HSE06-D3(BJ)": 0.62, "rev-vdW-DF2": 0.57, "RPBE": 0.61, "ωB97M-V": 0.6}, {"member": "HfF₄(100) with one added HfF₄ unit", "note": "No reliable value was found."}, {"member": "amorphous HfF₄", "note": "F* + Hhfac → hfac* + HF. hfac is hexafluoroacetylacetonate. H goes to a terminal F of the same Hf atom. In r²SCAN+rVV10 this path's own products lie 0.5 eV above the saddle. Its path's highest saddle is another motion's."}], "agreement": {"margin": 0.03, "all methods but RPBE": {"on_each_member's_sign": {"agree": 2, "disagree": 0}, "on_each_pair's_order": {"agree": 1, "disagree": 0}}, "all methods": {"on_each_member's_sign": {"agree": 2, "disagree": 0}, "on_each_pair's_order": {"agree": 0, "disagree": 1}}, "HSE06-D3(BJ) against r²SCAN+rVV10": {"on_each_member's_sign": {"agree": 2, "disagree": 0}, "on_each_pair's_order": {"agree": 1, "disagree": 0}, "mean_difference": 0.005, "mean_absolute_difference_as_percent_of_the_mean_size": 2.2, "mean_absolute_difference_in_changes_between_members_as_percent_of_their_mean_size": 21.4}, "rev-vdW-DF2 against r²SCAN+rVV10": {"on_each_member's_sign": {"agree": 2, "disagree": 0}, "on_each_pair's_order": {"agree": 1, "disagree": 0}, "mean_difference": -0.055, "mean_absolute_difference_as_percent_of_the_mean_size": 8.2, "mean_absolute_difference_in_changes_between_members_as_percent_of_their_mean_size": 35.7}, "ωB97M-V against r²SCAN+rVV10": {"on_each_member's_sign": {"agree": 2, "disagree": 0}, "on_each_pair's_order": {"agree": 1, "disagree": 0}, "mean_difference": 0.025, "mean_absolute_difference_as_percent_of_the_mean_size": 3.7, "mean_absolute_difference_in_changes_between_members_as_percent_of_their_mean_size": 35.7}, "RPBE against r²SCAN+rVV10": {"on_each_member's_sign": {"agree": 2, "disagree": 0}, "on_each_pair's_order": {"agree": 0, "disagree": 1}, "mean_difference": -0.19, "mean_absolute_difference_as_percent_of_the_mean_size": 29.9, "mean_absolute_difference_in_changes_between_members_as_percent_of_their_mean_size": 285.7}}}, {"quantity": "the largest rise on the whole way from the reactants to the products, any desorption included, in eV", "methods_and_checks": ["A model of a step in thermal atomic layer etching. Materials and reagents are varied systematically, so this pair needn't be a known or workable etch. A star marks what is bound to the surface. Each gas is the one written molecule, though some would condense or form dimers, as those of Al and Ga do strongly. Plane-wave PAW DFT on slabs in the DFT code, with no zero-point terms. A learned potential proposed the structures, r²SCAN+rVV10 converged them, and any other method is a single point on those. This sort missed our check against the temperatures at which chlorosilanes begin to exchange Cl for F on fluoride powders, which tests only an order. Over 14 cases, the path's highest point over the free reagent in r²SCAN+rVV10 put 16 of 22 like pairs (73%) in the measured order, where the mark was 75% and chance gives 50%. No other reagent or sort of surface was tested. Si(CH₃)₄, which doesn't react, lay above SiCl₄ on 5 of the 5 fluorides that have both values, where the mark was 5 of 6. No single step's measured barrier was found. RPBE has no dispersion term, so can put a state that dispersion binds, as it does a large adsorbed molecule, far too high. The methods' agreement is therefore also counted without it. A search with twice the effort and another seed led DFT to a highest saddle or a product over 0.1 eV lower in 8 of 28 repeated cases (by up to 1.19 eV), and to another sort of outcome in 3. On bare oxides alone, it found a lower one in 4 of 7. "], "members": [{"member": "HfF₄(-111)", "note": "F* + Hhfac → hfac* + HF. hfac is hexafluoroacetylacetonate. H goes to a terminal F of the same Hf atom. In r²SCAN+rVV10 it is the leaving molecule's desorption (with any later settling of the surface), after the exchange, from the most strongly bound state that a separate search found, into which no path was calculated. Along the path alone it's 0.74 eV.", "r²SCAN+rVV10": 1.0, "HSE06-D3(BJ)": 0.82, "rev-vdW-DF2": 0.77, "RPBE": 0.91, "ωB97M-V": 0.94}, {"member": "HfF₄(100)", "note": "F* + Hhfac → hfac* + HF. hfac is hexafluoroacetylacetonate. H goes to a terminal F of the same Hf atom. In r²SCAN+rVV10 this path's own products lie 0.2 eV above the saddle.", "r²SCAN+rVV10": 0.83, "HSE06-D3(BJ)": 0.63, "rev-vdW-DF2": 0.67, "RPBE": 0.93, "ωB97M-V": 0.75}, {"member": "HfF₄(100) with one added HfF₄ unit", "note": "F* + Hhfac → hfac* + HF. hfac is hexafluoroacetylacetonate. H goes to a terminal F of the same Hf atom. In r²SCAN+rVV10 this path's own products lie 0.2 eV above the saddle. No path was converged up to one of its minima, so a higher saddle may lie there. Its path ends far above the lowest product."}, {"member": "amorphous HfF₄", "note": "F* + Hhfac → hfac* + HF. hfac is hexafluoroacetylacetonate. H goes to a terminal F of the same Hf atom. In r²SCAN+rVV10 this path's own products lie 0.5 eV above the saddle. Its path ends far above the lowest product."}], "agreement": {"margin": 0.03, "all methods but RPBE": {"on_each_member's_sign": {"agree": 2, "disagree": 0}, "on_each_pair's_order": {"agree": 1, "disagree": 0}}, "all methods": {"on_each_member's_sign": {"agree": 2, "disagree": 0}, "on_each_pair's_order": {"agree": 0, "disagree": 0, "too_close_to_tell": 1}}, "HSE06-D3(BJ) against r²SCAN+rVV10": {"on_each_member's_sign": {"agree": 2, "disagree": 0}, "on_each_pair's_order": {"agree": 1, "disagree": 0}, "mean_difference": -0.19, "mean_absolute_difference_as_percent_of_the_mean_size": 20.8, "mean_absolute_difference_in_changes_between_members_as_percent_of_their_mean_size": 11.8}, "rev-vdW-DF2 against r²SCAN+rVV10": {"on_each_member's_sign": {"agree": 2, "disagree": 0}, "on_each_pair's_order": {"agree": 1, "disagree": 0}, "mean_difference": -0.195, "mean_absolute_difference_as_percent_of_the_mean_size": 21.3, "mean_absolute_difference_in_changes_between_members_as_percent_of_their_mean_size": 41.2}, "ωB97M-V against r²SCAN+rVV10": {"on_each_member's_sign": {"agree": 2, "disagree": 0}, "on_each_pair's_order": {"agree": 1, "disagree": 0}, "mean_difference": -0.07, "mean_absolute_difference_as_percent_of_the_mean_size": 7.7, "mean_absolute_difference_in_changes_between_members_as_percent_of_their_mean_size": 11.8}, "RPBE against r²SCAN+rVV10": {"on_each_member's_sign": {"agree": 2, "disagree": 0}, "on_each_pair's_order": {"agree": 0, "disagree": 0, "too_close_to_tell": 1}, "mean_difference": 0.005, "mean_absolute_difference_as_percent_of_the_mean_size": 10.4, "mean_absolute_difference_in_changes_between_members_as_percent_of_their_mean_size": 111.8}}}, {"quantity": "the saddle's energy from the gas, in eV", "methods_and_checks": ["A model of a step in thermal atomic layer etching. Materials and reagents are varied systematically, so this pair needn't be a known or workable etch. A star marks what is bound to the surface. Each gas is the one written molecule, though some would condense or form dimers, as those of Al and Ga do strongly. Plane-wave PAW DFT on slabs in the DFT code, with no zero-point terms. A learned potential proposed the structures, r²SCAN+rVV10 converged them, and any other method is a single point on those. This sort missed our check against the temperatures at which chlorosilanes begin to exchange Cl for F on fluoride powders, which tests only an order. Over 14 cases, the path's highest point over the free reagent in r²SCAN+rVV10 put 16 of 22 like pairs (73%) in the measured order, where the mark was 75% and chance gives 50%. No other reagent or sort of surface was tested. Si(CH₃)₄, which doesn't react, lay above SiCl₄ on 5 of the 5 fluorides that have both values, where the mark was 5 of 6. No single step's measured barrier was found. RPBE has no dispersion term, so can put a state that dispersion binds, as it does a large adsorbed molecule, far too high. The methods' agreement is therefore also counted without it. A search with twice the effort and another seed led DFT to a highest saddle or a product over 0.1 eV lower in 8 of 28 repeated cases (by up to 1.19 eV), and to another sort of outcome in 3. On bare oxides alone, it found a lower one in 4 of 7. "], "members": [{"member": "HfF₄(-111)", "note": "F* + Hhfac → hfac* + HF. hfac is hexafluoroacetylacetonate. H goes to a terminal F of the same Hf atom.", "r²SCAN+rVV10": -0.46, "HSE06-D3(BJ)": -0.2, "rev-vdW-DF2": -0.13, "RPBE": 0.91, "ωB97M-V": -0.34}, {"member": "HfF₄(100)", "note": "F* + Hhfac → hfac* + HF. hfac is hexafluoroacetylacetonate. H goes to a terminal F of the same Hf atom. In r²SCAN+rVV10 this path's own products lie 0.2 eV above the saddle.", "r²SCAN+rVV10": -0.98, "HSE06-D3(BJ)": -0.63, "rev-vdW-DF2": -0.54, "RPBE": 0.93, "ωB97M-V": -0.95}, {"member": "HfF₄(100) with one added HfF₄ unit", "note": "No reliable value was found."}, {"member": "amorphous HfF₄", "note": "F* + Hhfac → hfac* + HF. hfac is hexafluoroacetylacetonate. H goes to a terminal F of the same Hf atom. In r²SCAN+rVV10 this path's own products lie 0.5 eV above the saddle. Its path's highest saddle is another motion's."}], "agreement": {"margin": 0.03, "all methods but RPBE": {"on_each_member's_sign": {"agree": 2, "disagree": 0}, "on_each_pair's_order": {"agree": 1, "disagree": 0}}, "all methods": {"on_each_member's_sign": {"agree": 0, "disagree": 2}, "on_each_pair's_order": {"agree": 0, "disagree": 0, "too_close_to_tell": 1}}, "HSE06-D3(BJ) against r²SCAN+rVV10": {"on_each_member's_sign": {"agree": 2, "disagree": 0}, "on_each_pair's_order": {"agree": 1, "disagree": 0}, "mean_difference": 0.305, "mean_absolute_difference_as_percent_of_the_mean_size": 42.4, "mean_absolute_difference_in_changes_between_members_as_percent_of_their_mean_size": 17.3}, "rev-vdW-DF2 against r²SCAN+rVV10": {"on_each_member's_sign": {"agree": 2, "disagree": 0}, "on_each_pair's_order": {"agree": 1, "disagree": 0}, "mean_difference": 0.385, "mean_absolute_difference_as_percent_of_the_mean_size": 53.5, "mean_absolute_difference_in_changes_between_members_as_percent_of_their_mean_size": 21.2}, "ωB97M-V against r²SCAN+rVV10": {"on_each_member's_sign": {"agree": 2, "disagree": 0}, "on_each_pair's_order": {"agree": 1, "disagree": 0}, "mean_difference": 0.075, "mean_absolute_difference_as_percent_of_the_mean_size": 10.4, "mean_absolute_difference_in_changes_between_members_as_percent_of_their_mean_size": 17.3}, "RPBE against r²SCAN+rVV10": {"on_each_member's_sign": {"agree": 0, "disagree": 2}, "on_each_pair's_order": {"agree": 0, "disagree": 0, "too_close_to_tell": 1}, "mean_difference": 1.64, "mean_absolute_difference_as_percent_of_the_mean_size": 227.8, "mean_absolute_difference_in_changes_between_members_as_percent_of_their_mean_size": 103.8}}}, {"quantity": "the adsorption energy, in eV", "methods_and_checks": ["A model of a step in thermal atomic layer etching. Materials and reagents are varied systematically, so this pair needn't be a known or workable etch. A star marks what is bound to the surface. Each gas is the one written molecule, though some would condense or form dimers, as those of Al and Ga do strongly. Plane-wave PAW DFT on slabs in the DFT code, with no zero-point terms. A learned potential proposed the structures, r²SCAN+rVV10 converged them, and any other method is a single point on those. This sort missed our check against the temperatures at which chlorosilanes begin to exchange Cl for F on fluoride powders, which tests only an order. Over 14 cases, the path's highest point over the free reagent in r²SCAN+rVV10 put 16 of 22 like pairs (73%) in the measured order, where the mark was 75% and chance gives 50%. No other reagent or sort of surface was tested. Si(CH₃)₄, which doesn't react, lay above SiCl₄ on 5 of the 5 fluorides that have both values, where the mark was 5 of 6. No single step's measured barrier was found. RPBE has no dispersion term, so can put a state that dispersion binds, as it does a large adsorbed molecule, far too high. The methods' agreement is therefore also counted without it. A search with twice the effort and another seed led DFT to a highest saddle or a product over 0.1 eV lower in 8 of 28 repeated cases (by up to 1.19 eV), and to another sort of outcome in 3. On bare oxides alone, it found a lower one in 4 of 7. "], "members": [{"member": "HfF₄(-111)", "note": "F* + Hhfac → hfac* + HF. hfac is hexafluoroacetylacetonate.", "r²SCAN+rVV10": -1.2, "HSE06-D3(BJ)": -0.93, "rev-vdW-DF2": -0.79, "RPBE": 0.56, "ωB97M-V": -1.13}, {"member": "HfF₄(100)", "note": "F* + Hhfac → hfac* + HF. hfac is hexafluoroacetylacetonate.", "r²SCAN+rVV10": -1.58, "HSE06-D3(BJ)": -1.25, "rev-vdW-DF2": -1.11, "RPBE": 0.32, "ωB97M-V": -1.55}, {"member": "HfF₄(100) with one added HfF₄ unit", "note": "F* + Hhfac → hfac* + HF. hfac is hexafluoroacetylacetonate. Its starting surface lies 0.1 eV above its lowest form. Its own record lists a doubt.", "r²SCAN+rVV10": -1.55, "HSE06-D3(BJ)": -1.19, "rev-vdW-DF2": -1.06, "RPBE": 0.65, "ωB97M-V": -1.55}, {"member": "amorphous HfF₄", "note": "F* + Hhfac → hfac* + HF. hfac is hexafluoroacetylacetonate. Its own record lists a doubt.", "r²SCAN+rVV10": -1.53, "HSE06-D3(BJ)": -1.26, "rev-vdW-DF2": -1.12, "RPBE": 0.14, "ωB97M-V": -1.47}], "agreement": {"margin": 0.03, "all methods but RPBE": {"on_each_member's_sign": {"agree": 4, "disagree": 0}, "on_each_pair's_order": {"agree": 3, "disagree": 1, "too_close_to_tell": 2}}, "all methods": {"on_each_member's_sign": {"agree": 0, "disagree": 4}, "on_each_pair's_order": {"agree": 2, "disagree": 3, "too_close_to_tell": 1}}, "HSE06-D3(BJ) against r²SCAN+rVV10": {"on_each_member's_sign": {"agree": 4, "disagree": 0}, "on_each_pair's_order": {"agree": 3, "disagree": 0, "too_close_to_tell": 3}, "mean_difference": 0.307, "mean_absolute_difference_as_percent_of_the_mean_size": 21.0, "mean_absolute_difference_in_changes_between_members_as_percent_of_their_mean_size": 28.4}, "rev-vdW-DF2 against r²SCAN+rVV10": {"on_each_member's_sign": {"agree": 4, "disagree": 0}, "on_each_pair's_order": {"agree": 3, "disagree": 0, "too_close_to_tell": 3}, "mean_difference": 0.445, "mean_absolute_difference_as_percent_of_the_mean_size": 30.4, "mean_absolute_difference_in_changes_between_members_as_percent_of_their_mean_size": 25.9}, "ωB97M-V against r²SCAN+rVV10": {"on_each_member's_sign": {"agree": 4, "disagree": 0}, "on_each_pair's_order": {"agree": 4, "disagree": 0, "too_close_to_tell": 2}, "mean_difference": 0.04, "mean_absolute_difference_as_percent_of_the_mean_size": 2.7, "mean_absolute_difference_in_changes_between_members_as_percent_of_their_mean_size": 20.7}, "RPBE against r²SCAN+rVV10": {"on_each_member's_sign": {"agree": 0, "disagree": 4}, "on_each_pair's_order": {"agree": 2, "disagree": 2, "too_close_to_tell": 2}, "mean_difference": 1.88, "mean_absolute_difference_as_percent_of_the_mean_size": 128.5, "mean_absolute_difference_in_changes_between_members_as_percent_of_their_mean_size": 149.1}}}, {"quantity": "the reaction energy, in eV", "methods_and_checks": ["A model of a step in thermal atomic layer etching. Materials and reagents are varied systematically, so this pair needn't be a known or workable etch. A star marks what is bound to the surface. Each gas is the one written molecule, though some would condense or form dimers, as those of Al and Ga do strongly. Plane-wave PAW DFT on slabs in the DFT code, with no zero-point terms. A learned potential proposed the structures, r²SCAN+rVV10 converged them, and any other method is a single point on those. This sort missed our check against the temperatures at which chlorosilanes begin to exchange Cl for F on fluoride powders, which tests only an order. Over 14 cases, the path's highest point over the free reagent in r²SCAN+rVV10 put 16 of 22 like pairs (73%) in the measured order, where the mark was 75% and chance gives 50%. No other reagent or sort of surface was tested. Si(CH₃)₄, which doesn't react, lay above SiCl₄ on 5 of the 5 fluorides that have both values, where the mark was 5 of 6. No single step's measured barrier was found. RPBE has no dispersion term, so can put a state that dispersion binds, as it does a large adsorbed molecule, far too high. The methods' agreement is therefore also counted without it. A search with twice the effort and another seed led DFT to a highest saddle or a product over 0.1 eV lower in 8 of 28 repeated cases (by up to 1.19 eV), and to another sort of outcome in 3. On bare oxides alone, it found a lower one in 4 of 7. "], "members": [{"member": "HfF₄(-111)", "note": "F* + Hhfac → hfac* + HF. hfac is hexafluoroacetylacetonate.", "r²SCAN+rVV10": -0.63, "HSE06-D3(BJ)": -0.52, "rev-vdW-DF2": -0.36, "RPBE": 0.54, "ωB97M-V": -0.65}, {"member": "HfF₄(100)", "note": "F* + Hhfac → hfac* + HF. hfac is hexafluoroacetylacetonate. The surface after is in the lowest form that was found with the ligand on that atom, and not the path's own.", "r²SCAN+rVV10": -0.82, "rev-vdW-DF2": -0.48, "RPBE": 0.56, "HSE06-D3(BJ)": -0.67, "ωB97M-V": -0.87}, {"member": "HfF₄(100) with one added HfF₄ unit", "note": "F* + Hhfac → hfac* + HF. hfac is hexafluoroacetylacetonate. The surfaces before and after are each in the lowest form that was found with the ligand on that atom, and not the path's own. In that form, 1 of the surface's own F has gone to a new site, and that state's energy includes this, on which the methods can differ much. Any moves count from a rebuilt surface, 0.09 eV below the prepared one in r²SCAN+rVV10, in which the Hf atom has 6 F as neighbours. r²SCAN+rVV10 chose those forms, and in rev-vdW-DF2, RPBE and HSE06-D3(BJ) the path's own starting surface is lower. Its own record lists a doubt.", "r²SCAN+rVV10": -0.57, "rev-vdW-DF2": -0.68, "RPBE": -0.59, "HSE06-D3(BJ)": -0.74, "ωB97M-V": -0.61}, {"member": "amorphous HfF₄", "note": "F* + Hhfac → hfac* + HF. hfac is hexafluoroacetylacetonate. The surface after is in the lowest form that was found with the ligand on that atom, and not the path's own. Its own record lists a doubt.", "r²SCAN+rVV10": -0.64, "rev-vdW-DF2": -0.46, "RPBE": 0.18, "HSE06-D3(BJ)": -0.61, "ωB97M-V": -0.68}], "agreement": {"margin": 0.03, "all methods but RPBE": {"on_each_member's_sign": {"agree": 4, "disagree": 0}, "on_each_pair's_order": {"agree": 1, "disagree": 3, "too_close_to_tell": 2}}, "all methods": {"on_each_member's_sign": {"agree": 1, "disagree": 3}, "on_each_pair's_order": {"agree": 0, "disagree": 4, "too_close_to_tell": 2}}, "HSE06-D3(BJ) against r²SCAN+rVV10": {"on_each_member's_sign": {"agree": 4, "disagree": 0}, "on_each_pair's_order": {"agree": 2, "disagree": 3, "too_close_to_tell": 1}, "mean_difference": 0.03, "mean_absolute_difference_as_percent_of_the_mean_size": 17.3, "mean_absolute_difference_in_changes_between_members_as_percent_of_their_mean_size": 136.8}, "rev-vdW-DF2 against r²SCAN+rVV10": {"on_each_member's_sign": {"agree": 4, "disagree": 0}, "on_each_pair's_order": {"agree": 1, "disagree": 3, "too_close_to_tell": 2}, "mean_difference": 0.17, "mean_absolute_difference_as_percent_of_the_mean_size": 33.8, "mean_absolute_difference_in_changes_between_members_as_percent_of_their_mean_size": 189.5}, "ωB97M-V against r²SCAN+rVV10": {"on_each_member's_sign": {"agree": 4, "disagree": 0}, "on_each_pair's_order": {"agree": 5, "disagree": 0, "too_close_to_tell": 1}, "mean_difference": -0.0375, "mean_absolute_difference_as_percent_of_the_mean_size": 5.6, "mean_absolute_difference_in_changes_between_members_as_percent_of_their_mean_size": 11.8}, "RPBE against r²SCAN+rVV10": {"on_each_member's_sign": {"agree": 1, "disagree": 3}, "on_each_pair's_order": {"agree": 0, "disagree": 4, "too_close_to_tell": 2}, "mean_difference": 0.837, "mean_absolute_difference_as_percent_of_the_mean_size": 127.4, "mean_absolute_difference_in_changes_between_members_as_percent_of_their_mean_size": 598.7}}}]}